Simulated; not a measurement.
{"formula": "KEuP4O12", "space_group": "P2_1/c", "property": "band gap and magnetic moments under pressure", "method": {"name": "r²SCAN, from cells of slightly less and more volume with the shape and atoms relaxed, at 0 K", "program": "dft", "known_error": "In our tests of r²SCAN on nine mostly stiff crystals without moments, the gap's dE/d ln V was on average 1.0 eV from the measured one and its dE/dP 7 meV per GPa, though a soft crystal's error per GPa can be many times that, and those tests say nothing of a magnet's slopes."}, "notes": ["The remaining notes are on the crystal's structure and ground state.", "r²SCAN puts Eu's filled 4f levels too high, which narrows the gap of a compound of divalent Eu or closes it, and its volume can be 5% too small. It also binds trivalent Eu too weakly, by about 0.6 eV for each Eu atom beyond its usual error, in our test against measurement.", "Beside the open 4f shell of trivalent Ce, Eu or Yb, the gap in r²SCAN usually opens at the 4f levels, and was 4 to 8 times too narrow in our tests on five oxides.", "r²SCAN can choose the wrong magnetic order, or give one to a crystal that really has none."], "caution": "Some of these results are doubtful; see the notes after them.", "structure": {"cell": {"a": 10.441, "b": 9.019, "c": 12.782, "beta": 125.74}, "sites": [["K", "4e", 0.2551, 0.0712, 0.045], ["Eu", "4e", 0.3147, 0.7272, 0.8135], ["P", "4e", 0.0175, 0.0231, 0.2664], ["P", "4e", 0.1971, 0.6038, 0.0179], ["P", "4e", 0.3173, 0.1702, 0.3575], ["P", "4e", 0.3843, 0.0958, 0.739], ["O", "4e", 0.0349, 0.5468, 0.8901], ["O", "4e", 0.0596, 0.5878, 0.7044], ["O", "4e", 0.142, 0.5913, 0.3155], ["O", "4e", 0.1469, 0.1535, 0.3298], ["O", "4e", 0.1621, 0.7059, 0.0897], ["O", "4e", 0.2609, 0.0525, 0.5915], ["O", "4e", 0.2728, 0.2083, 0.7491], ["O", "4e", 0.3022, 0.6548, 0.9824], ["O", "4e", 0.3612, 0.0318, 0.3218], ["O", "4e", 0.4214, 0.2381, 0.4875], ["O", "4e", 0.4242, 0.5357, 0.3236], ["O", "4e", 0.4832, 0.6809, 0.7445]], "relaxed_in": "r²SCAN", "starting_structure": "a measured one from the Crystallography Open Database"}, "values": {"gap_slope_with_pressure_meV_per_GPa": null, "gap_slope_with_log_volume_eV": null, "least_direct_gap_slope_with_log_volume_eV": null, "log_moment_slope_with_log_volume": 0.09, "hydrostatic_bulk_modulus_GPa": 55.0}, "ground_state": {"method": "r²SCAN", "program": "dft", "energy_above_hull_meV_per_atom": 0, "band_gap_eV": 0.78, "magnetic_order": "ferromagnetic", "kind_of_order_is_decided_in_this_method": false}, "notes_on_the_results": {"notes": ["With 2% less and more volume (steps of 0.02 in ln V), and the shape and atoms relaxed, in the same magnetic order, the pressure changes by +1.16 and −1.04 GPa, which is a bulk modulus of 55.0 GPa. Each 1% of volume changes a by 0.36%, b by 0.27% and c by 0.20%, and the angles too.", "The r²SCAN gap changes by +42 meV when squeezed and by −53 meV when stretched. Those make no single slope. The squeezed side alone gives a dE/d ln V of −2.08 eV and the stretched side −2.65, and neither counts as a result.", "The least direct gap changes by +40 meV when squeezed and by −50 meV when stretched. Those make no single slope. The squeezed side alone gives a dE/d ln V of −1.99 eV and the stretched side −2.52, and neither counts as a result.", "The integral of the spin density's size, which is 0.34 μB per atom, changes by −0.16% when squeezed and by +0.19% when stretched, so d ln m/d ln V is 0.09. The net moment doesn't change.", "The remaining notes are on the crystal's structure and ground state.", "Its Eu has a moment of about 6 μB, which marks it as trivalent, or nearly so. The real trivalent ion has no moment in its ground state, since its orbital moment, which is left out here, cancels its spin. r²SCAN also puts its one empty majority-spin 4f level at or just above the Fermi level, which closes any real gap or makes it far too narrow.", "The magnetic order is undecided, since the lowest states are too close to rank with confidence."]}, "run_times": {"this_property": ["r²SCAN relaxation in a fixed cell, 9 runs (72 atoms, 36 k-points, spin-polarised): from 3.3 min (5 steps) to 9.1 min (7 steps) on 16 vCPUs (Intel Xeon), summing to 55 min.", "r²SCAN single point with band energies, 3 runs (72 atoms, 36 k-points, bands at 36 k-points, spin-polarised): 2.8 to 3.0 min each on 16 vCPUs (Intel Xeon), summing to 8.6 min.", "Together these used 17 vCPU-hours."]}}